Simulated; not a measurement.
{"formula": "SrCaPt2Ga2", "space_group": "P-3m1", "property": "optical response and colour of a metal", "method": {"name": "r²SCAN", "program": "dft", "known_error": "In our tests on 21 metals, its reflectance near 633 nm missed the measured one by 4 percentage points in the median, but by 19 to 28 in copper, TiN and AuAl₂, and in an earlier test by 38 in VN."}, "notes": ["The spectrum is that of independent particles, without local fields or spin–orbit coupling. The free electrons' damping isn't calculated, but taken as 0.1 eV. The transitions between bands are smeared by 0.1 eV, and their lifetimes, which would smooth peaks and dips, are left out.", "A reflectance is a flat surface's at normal incidence, and the colour is that of its mirror reflection in daylight. They and ε are means over polarisations. The film is free-standing and has that mean ε, and the sunlight is AM1.5G. The sphere is far smaller than the wavelength, and a value for a range is a mean over photon energy.", "The lowest plasmon is taken as the first energy at which ε₁ rises through zero with an ε₂ under 2, or under 5 if that zero is sharp. The strongest peak of energy loss can lie far higher. Over 8 eV ε₁ often grazes zero, so the plasmon can be many eV wide, and another zero could have counted. Its energy hasn't been tested against measurement."], "values": {"unscreened_plasma_energy_of_free_electrons_eV": 5.56, "least_unscreened_plasma_energy_over_polarisations_eV": 3.16, "polarisation_of_plasmon_and_onset": "across c", "lowest_plasmon_eV": 11.66, "interband_onset_eV": null, "reflectance_percent": {"450 nm": 55, "550 nm": 55, "633 nm": 56, "650 nm": 57}, "permittivity_at_633_nm": {"ε1": -9.5, "ε2": 13}, "interband_ε2": {"0.5 eV": 49, "0.75 eV": 23, "1 eV": 12, "1.25 eV": 7.3, "1.5 eV": 13, "2 eV": 12, "3 eV": 6.0, "5 eV": 4.6}, "plasmonic_quality_−ε1/ε2_at_633_nm": 0.74, "colour_CIELAB": {"L*": 79, "a*": -1, "b*": 1, "C*": 2}, "sunlight_absorbed_by_an_opaque_piece_percent": 36, "daylight_through_a_10_nm_film_percent": 43, "width_of_hyperbolic_range_eV": 0.58, "absorption_of_a_small_sphere_in_water_um2_per_um3": {"400 to 700 nm": 29, "700 to 1350 nm": 9.1}, "mean_interband_ε2_from_800_to_2500_nm": 18}, "structure": {"cell": {"a": 4.339, "c": 8.258}, "sites": [["Sr", "1a", 0, 0, 0], ["Ca", "1b", 0, 0, 0.5], ["Pt", "2d", "1/3", "2/3", 0.2721], ["Ga", "2d", "1/3", "2/3", 0.7285]], "relaxed_in": "r²SCAN", "starting_structure": "a calculated one from the Alexandria database"}, "ground_state": {"method": "r²SCAN", "program": "dft", "energy_above_hull_meV_per_atom": 36, "magnetic_order": "none"}, "notes_on_the_results": {"notes": ["The free electrons' plasma energy is 5.56 eV (6.4 across c and 3.2 along c). The plasmon is given for light polarised across c, where the crystal conducts best. That polarisation's ε₁ first rises through zero at 7.35 eV, but with an ε₂ of 2.5 that is too damped to count as a plasmon. With such a loss a zero counts only if its width is under a fifth of its energy, and this one's width is 4.69 eV. The lowest zero that is sharp, or has little loss, is the plasmon at 11.66 eV.", "Up to 8 eV, the mean ε₂ of the transitions between bands has local peaks of 17 at 1.7 eV and 7.2 at 3.4 eV. For light polarised across c, the ε₂ of the transitions between bands is already over 1 at 0.3 eV, the lowest energy that is looked at, so no onset is given. A clear window, in which it stays under 1 just above the plasmon, is looked for only where the plasmon lies under 5 eV.", "At 633 nm, by axis, ε is −14 + 18i across c and −0.46 + 3.2i along c. Depending on the polarisation, it reflects 70% across c and 28% along c, a contrast of 42 points.", "Between 0.5 and 5 eV, a small sphere of it in water absorbs with its most prominent peak at 2.87 eV, where its cross-section for each volume is 65 μm² per μm³ and ε is −3.6 + 3.4i for the polarisation that absorbs most. By 5 eV that cross-section has risen further, to 89. The sphere's plasmon needs ε₁ near −3.5 and a small ε₂.", "From 2.28 eV to 2.86 eV the crystal is hyperbolic: ε₁ is negative for one polarisation and positive for another, and in both larger in size than ε₂. The loss matters least at 2.53 eV, where ε is −9.3 + 5.0i across c and 5.6 + 3.1i along c. Its lower end is set by the positive ε₁, and just beyond it ε is 2.6 + 2.6i along c. Its upper end is set by the positive ε₁, and just beyond it ε is 8.0 + 8.1i along c."]}, "run_times": {"this_property": ["r²SCAN single point with independent-particle optics (6 atoms, 576 k-points, 102 bands, k·p interpolation between the k-points): 68 s on 4 vCPUs (AMD EPYC)."]}}